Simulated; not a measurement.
{"formula": "TaP2O7", "space_group": "P2_1", "property": "refractive index and optical absorption", "method": {"name": "r²SCAN by independent particles, moved to HSE06's gap, without excitons, local fields, phonons or spin–orbit coupling", "program": "dft", "known_error": "We have no test on magnets, and in our tests on 54 other crystals with direct gaps over 1.2 eV, it missed the refractive index measured below the gap by 3% on average."}, "notes": ["Spin–orbit coupling, which is left out, may change the gap and this spectrum.", "The onsets share the error of HSE06's gap. In our one test on a magnet of a 4d or 5d metal HSE06's gap was about 2 eV wider than the measured one, and in 44 magnetic insulators of 3d metals it missed by 0.7 eV on average.", "The remaining notes are on the crystal's structure and ground state.", "The magnetic orders were compared without spin–orbit coupling, which is strong on Ta, and can change which is lowest.", "r²SCAN can choose the wrong magnetic order, or give one to a crystal that really has none."], "caution": "Some of these results are doubtful; see the notes after them.", "structure": {"cell": {"a": 5.015, "b": 8.403, "c": 6.95, "beta": 106.92}, "sites": [["Ta", "2a", 0.2093, 0, 0.2261], ["P", "2a", 0.235, 0.7297, 0.5998], ["P", "2a", 0.3945, 0.3167, 0.0134], ["O", "2a", 0.0062, 0.1692, 0.3267], ["O", "2a", 0.1266, 0.8262, 0.4106], ["O", "2a", 0.1648, 0.4391, 0.9754], ["O", "2a", 0.2894, 0.148, 0.0128], ["O", "2a", 0.4072, 0.8536, 0.7651], ["O", "2a", 0.4246, 0.8357, 0.1282], ["O", "2a", 0.4258, 0.5941, 0.5822]], "relaxed_in": "r²SCAN", "starting_structure": "a guess, made by putting other elements into another crystal's structure, and relaxing or resizing it with learned potentials"}, "values": {"refractive_index_at_long_wavelengths": 1.73, "electronic_permittivity": 2.99, "refractive_index_at_589_nm": 1.98, "refractive_index_at_589_nm_by_polarisation": {"at 40° from a": 1.67, "along b": 2.03, "at 23° from c": 2.21}, "birefringence_at_long_wavelengths": 0.099, "birefringence_at_589_nm": 0.535, "abbe_number": null, "onset_of_direct_absorption_at_1_per_μm_eV": 1.85, "onset_above_band_gap_eV": 0.11, "onset_of_direct_absorption_at_10_per_μm_eV": 2.09, "direct_absorption_at_589_nm_per_μm": 12, "efficiency_of_an_ideal_solar_cell_0.5_μm_thick_by_direct_absorption_percent": 18.0}, "ground_state": {"method": "r²SCAN", "program": "dft", "energy_above_hull_meV_per_atom": 72, "magnetic_order": "ferromagnetic", "kind_of_order_is_decided_in_this_method": false}, "notes_on_the_results": {"notes": ["Every transition is moved up by 1.17 eV, which makes the least direct gap 1.74 eV, as in HSE06. That is also its band gap.", "The transition across r²SCAN's least direct gap, at Γ, is weak: its Kane energy 2|p|²/m is 0.02 eV, as a mean over polarisations. No transition at that point up to 3.0 eV higher has a mean Kane energy of 1 eV.", "Some polarisation reaches 1 per μm at 1.75 eV, and at 1.90 eV all of them do, a spread of 0.15 eV. The first polarisation lies at 29° from c and the last at 10° from c, 39° apart.", "Up to 9 eV, the mean ε₂, smoothed by 0.1 eV, has peaks of 1.7 at 2.1 eV, 2.5 at 7.0 eV and 1.7 at 8.5 eV.", "Light of 589 nm lies above the direct gap, so the index there is the real part of a complex one, which we haven't tested and which can change fast with the wavelength. The mean index doesn't rise from 656 nm to 486, where it is 2.03 and 1.48, so it has no Abbe number.", "Sunlight (AM1.5G) offers 21.4 mA/cm² above the band gap of 1.74 eV, of which a film 500 nm thick on a mirror, with no reflection at its front, absorbs 13.7. With only the radiative loss of a perfect absorber with that gap, a film's efficiency would be 18.0%. That is as uncertain as the absorption near the edge.", "The shift exceeds the gap that it corrects, so the strength of the absorption near the edge is uncertain. Where that absorption is strong, the index is uncertain too, even at long wavelengths. In a magnet one shift for all transitions is crude, and those within an ion's own shell, which colour many such crystals, are missing.", "HSE06 can hold up moments and open a false gap in a compound of a 4d or 5d metal that is really a metal, as many ruthenates and molybdates are.", "The remaining notes are on the crystal's structure and ground state.", "The magnetic order is undecided, since the lowest states are too close to rank with confidence.", "The gap depends on the order: in r²SCAN and on the same k-points, another state, with opposed spins and no net moment, has a gap that is 0.13 eV wider.", "Without a U, the gap in r²SCAN of a compound with moments on an open d shell can be several times too narrow."]}, "run_times": {"this_property": ["HSE06 single point with band energies (20 atoms, 36 k-points, bands at 7 k-points, spin-polarised): 72 s on 16 vCPUs (AMD EPYC).", "r²SCAN single point with independent-particle optics (20 atoms, 192 k-points, 96-point k-mesh for the optics, 137 bands, k·p interpolation between the k-points, spin-polarised): 93 s on 16 vCPUs (AMD EPYC).", "r²SCAN single point with independent-particle optics (20 atoms, 192 k-points, 1 k-point for the optics, 36 empty bands, spin-polarised): 76 s on 16 vCPUs (AMD EPYC).", "Together these used 64 vCPU-minutes."]}}